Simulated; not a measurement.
{"title": "On YF₃(010), one Y atom takes 1 TMEDA", "sort": "ligand addition", "process": "A model of a step in thermal atomic layer etching. Materials and reagents are varied systematically, so this pair needn't be a known or workable etch.", "surface": "YF₃(010). The reacting atom is one of the top Y atoms, chosen for its low coordination. It starts with 8 F as neighbours, of which no F is terminal.", "notation": "Each energy is that of its equation's right side less the left, so it's negative where energy is released. What isn't in square brackets is a gas. TMEDA is tetramethylethylenediamine.", "series": [{"series": "On fluorides and fluorinated surfaces, a metal atom takes 1 TMEDA", "what_changes": "the surface", "here": "YF₃(010)"}, {"series": "On YF₃(010), one Y atom takes 1 of a neutral base", "what_changes": "the ligand", "here": "TMEDA"}], "method": {"slab": "The slab was cut from the crystal, at r²SCAN+rVV10's lattice, as a stoichiometric and nonpolar one whose ending the learned potential PET-MAD chose. Both its sides were relaxed in r²SCAN+rVV10 before its lowest atoms were held. For this record DFT relaxed all but the 36 held atoms of the slab's 144 (Y₃₆F₁₀₈), in a periodic cell of 13.02 by 13.46 Å at 71° (1.66 nm²) that is 30 Å high.", "dft": "Plane-wave PAW DFT in our DFT code, with a cutoff of 570 eV (around which the plane waves fade out), the Γ point alone, Gaussian smearing of 0.02 eV and a dipole correction. Each gas is one molecule in a box, at the same cutoff. Structures were converged on r²SCAN+rVV10's own forces, to 0.03 eV/Å unless a doubt says otherwise, by our optimiser, in which a learned potential only chooses the next point. Each energy is then a single point with a search for lower electronic states, magnetic ones included. The values in HSE06-D3(BJ), rev-vdW-DF2, RPBE and ωB97M-V are such single points on r²SCAN+rVV10's structures, and not those methods' own minima or saddles. RPBE has no dispersion term, so can put a state that dispersion binds, as it does a large adsorbed molecule, far too high.", "search": "Each changed surface was searched with the potential PET-MAD-S 1.6, learned from r²SCAN without spin, with D3(BJ) added, in 144 to 480 relaxations from random starts, short hot dynamics, ligands placed anew and hops of anions. Only forms in which every ligand is whole and bonded to the reacting atom, and no other metal atom has moved by over 1.6 Å, were counted. Those counts include a deeper search, from new starts and with more moves of anions, for the surface without its Y atom and 3 F. The vacancy was also searched without the limit on moves, which gained 0.1 eV at most. Molecules' shapes and spins were searched with the learned potential OrbMol-v2. DFT relaxed the lowest one or few of each, and its own lowest is given. A lower form may exist.", "crystal": "The bulk crystal is YF₃ in the space group Pnma, relaxed in r²SCAN+rVV10, with a 4×3×5 mesh of k-points."}, "known_errors": ["This sort of step hasn't been checked against measurements on surfaces.", "A search with twice the effort and another seed led DFT to a form of one of the changed surfaces over 0.1 eV lower in 11 of 46 repeated cases (by up to 1.33 eV). Those repeats were made without any deeper search. On halides, slabs with 1.5 to 2.1 times the atoms changed 12 cases' energies by 0.076 eV on average (2.1% of their mean size), and by at most 0.22. VASP, on the same structures and where it found the same total moments, changed 26 cases' energies by 0.035 eV on average (1.3% of their mean size), and by at most 0.18. A finer k-mesh changed 24 cases' energies by 0.007 eV on average (0.2% of their mean size), and by at most 0.08.", "With two or more ligands on the atom, one search alone can miss a far lower form. ", "Molecules and crystals passed our check of the changes between like cases, against measured or tabulated enthalpies, which include the vibrations that these energies lack. r²SCAN+rVV10's mean errors, with their shares of the enthalpies' mean size, were 0.17 eV (5%) for 19 sublimations of halides, 0.10 eV (9%) for 13 gaseous dimers and adducts, 0.31 eV (33%) for 9 gas reactions that each exchange two to four F for Cl (half of it from InF₃ alone) and 0.33 eV (35%) for 4 reactions that form gaseous acetylacetonates. In the first two groups its values mostly lie above the enthalpies. On r²SCAN+rVV10's structures the four shares were 4, 8, 50 and 52% in HSE06-D3(BJ); 11, 10, 39 and 46% in rev-vdW-DF2; 43, 42, 41 and 53% in RPBE; 4, 5, 35 and 24% in ωB97M-V.", "Energies are electronic ones, extrapolated to no smearing, with no zero-point, thermal or entropy terms and no spin–orbit coupling. They hold for this slab and coverage, and the slab's size wasn't varied for this case.", "These are differences between minima. No barrier was calculated, nor any decomposition of the ligands, and each gas is the one written molecule, though some would condense or form larger ones."], "values": [{"quantity": "energy to take up the last ligand", "definition": "[the starting surface] + TMEDA → [the surface with 1 TMEDA on its Y atom]", "eV": {"r²SCAN+rVV10": -1.37, "HSE06-D3(BJ)": -1.29, "rev-vdW-DF2": -1.08, "RPBE": 0.48, "ωB97M-V": -1.42}, "agreement": "The 4 methods with dispersion agree on the sign, and span 0.34 eV, or 25% of r²SCAN+rVV10's value. RPBE, without dispersion, has the opposite sign to r²SCAN+rVV10."}, {"quantity": "energy for the atom to leave with its ligands", "definition": "[the surface with 1 TMEDA on its Y atom] → [the surface without its Y atom and 3 F] + YF₃(TMEDA)", "eV": {"r²SCAN+rVV10": 5.6, "HSE06-D3(BJ)": 5.05, "rev-vdW-DF2": 4.54, "RPBE": 1.53, "ωB97M-V": 5.76}, "agreement": "The 4 methods with dispersion agree on the sign, and span 1.22 eV, or 22% of r²SCAN+rVV10's value. RPBE, without dispersion, has the same sign as r²SCAN+rVV10."}, {"quantity": "energy for the atom to leave as its plain halide", "definition": "[the starting surface] → [the surface without its Y atom and 3 F] + YF₃", "eV": {"r²SCAN+rVV10": 6.57, "HSE06-D3(BJ)": 5.97, "rev-vdW-DF2": 5.6, "RPBE": 3.51, "ωB97M-V": 6.66}, "agreement": "The 4 methods with dispersion agree on the sign, and span 1.06 eV, or 16% of r²SCAN+rVV10's value. RPBE, without dispersion, has the same sign as r²SCAN+rVV10."}, {"quantity": "energy of the whole removal from this site", "definition": "[the starting surface] + TMEDA → [the surface without its Y atom and 3 F] + YF₃(TMEDA)", "eV": {"r²SCAN+rVV10": 4.23, "HSE06-D3(BJ)": 3.76, "rev-vdW-DF2": 3.46, "RPBE": 2.01, "ωB97M-V": 4.34}, "agreement": "The 4 methods with dispersion agree on the sign, and span 0.88 eV, or 21% of r²SCAN+rVV10's value. RPBE, without dispersion, has the same sign as r²SCAN+rVV10."}, {"quantity": "energy of the whole removal from the bulk crystal", "definition": "[one Y atom's share of the bulk crystal] + TMEDA → YF₃(TMEDA)", "eV": {"r²SCAN+rVV10": 2.48, "HSE06-D3(BJ)": 2.29, "rev-vdW-DF2": 1.98, "RPBE": 1.11, "ωB97M-V": 2.5}, "agreement": "The 4 methods with dispersion agree on the sign, and span 0.52 eV, or 21% of r²SCAN+rVV10's value. RPBE, without dispersion, has the same sign as r²SCAN+rVV10."}], "states": {"about": "All of these are r²SCAN+rVV10's, unless a key names another method. An atom's number is its place in the cell, and a bonded neighbour is any atom within about 1.3 times the sum of the covalent radii. A slab's gap and edges are those of the whole thin slab at its k-points, surface states and underside included, so they aren't the material's own. Where a molecule has no bound empty level, its LUMO is a state of its box. The dipole is the whole cell's, and is positive where its positive end is on top. Numbers differ from state to state. Positions are those of the reacting atom, its ligands and their bonded neighbours, or of the atoms around a vacancy, with the vacuum along +z.", "each": [{"state": "the starting surface", "formula": "Y₃₆F₁₀₈", "bonded_neighbours_Å": {"Y27": "8 F at 2.22 to 2.46"}, "bonds_that_tie_it_to_the_surface_Å": {"Y27": [2.22, 2.22, 2.26, 2.27, 2.28, 2.32, 2.39, 2.46]}, "bader_charges_e": {"Y27": 2.43}, "gap_eV": {"r²SCAN+rVV10": 7.86, "HSE06-D3(BJ)": 9.2}, "band_edges_from_the_vacuum_eV": {"r²SCAN+rVV10": {"highest_filled": -9.48, "lowest_empty": -1.62}, "HSE06-D3(BJ)": {"highest_filled": -10.58, "lowest_empty": -1.39}}, "dipole_e_Å": 0.01, "positions_Å": "Y27 10.50 5.57 14.11; F57 12.57 6.51 14.15; F61 10.30 7.43 12.80; F67 8.23 6.51 14.16; F95 11.31 3.32 14.16; F101 11.38 5.33 11.98; F102 9.23 4.24 12.80; F124 10.25 7.39 15.37; F128 9.29 4.20 15.37"}, {"state": "the surface with 1 TMEDA on its Y atom", "formula": "Y₃₆C₆H₁₆N₂F₁₀₈", "other_starts_relaxed_by_dft_lie_higher_by_eV": [0.32, 0.39, 0.47], "bonded_neighbours_Å": {"Y27": "8 F at 2.25 to 2.48, N145 2.73"}, "bonds_that_tie_it_to_the_surface_Å": {"Y27": [2.25, 2.26, 2.28, 2.33, 2.35, 2.36, 2.45, 2.48]}, "ligands'_bonds_to_metal_atoms_Å": ["TMEDA: N145–Y27 2.73, N150–Y8 2.91"], "rise_from_its_starting_place_Å": 0.19, "bader_charges_e": {"Y27": 2.41, "N145": -1.03, "N150": -1.04, "sum over the ligands": 0.12}, "gap_eV": {"r²SCAN+rVV10": 5.35, "HSE06-D3(BJ)": 6.2}, "band_edges_from_the_vacuum_eV": {"r²SCAN+rVV10": {"highest_filled": -6.28, "lowest_empty": -0.94}, "HSE06-D3(BJ)": {"highest_filled": -6.96, "lowest_empty": -0.76}}, "dipole_e_Å": 0.71, "positions_Å": "Y8 13.34 8.75 14.29; Y27 10.50 5.55 14.30; F57 12.57 6.52 14.26; F61 10.28 7.38 12.85; F67 8.21 6.49 14.21; F95 11.33 3.34 14.25; F101 11.40 5.32 12.03; F102 9.26 4.23 12.82; F124 10.16 7.51 15.36; F128 9.11 4.11 15.35; N145 11.07 5.31 16.97; C146 9.82 5.56 17.72; C147 11.48 3.93 17.31; C148 12.16 6.22 17.42; C149 11.73 7.66 17.68; N150 12.58 8.71 17.10; C151 13.88 8.72 17.80; C152 11.89 9.98 17.40; H153 10.03 5.63 18.80; H154 9.33 6.47 17.39; H155 9.14 4.73 17.55; H156 12.47 3.74 16.92; H157 10.77 3.22 16.89; H158 11.50 3.81 18.40; H159 12.95 6.19 16.66; H160 12.59 5.80 18.34; H161 11.67 7.83 18.77; H162 10.73 7.83 17.29; H163 14.51 9.50 17.39; H164 13.73 8.91 18.87; H165 14.37 7.76 17.68; H166 11.68 10.05 18.47; H167 12.51 10.82 17.11; H168 10.95 10.01 16.86"}, {"state": "TMEDA", "formula": "C₆H₁₆N₂", "bader_charges_e": {"N6": -1.03}}, {"state": "the surface without its Y atom and 3 F", "formula": "Y₃₅F₁₀₅", "other_starts_relaxed_by_dft_lie_higher_by_eV": [0.08, 0.15], "bonded_neighbours_Å": {"F100": "Y27 2.15, Y29 2.22", "F60": "Y11 2.14, Y12 2.28", "F99": "Y12 2.16, Y26 2.18", "F124": "Y11 2.20, Y30 2.24", "F93": "Y25 2.17, Y27 2.21", "Y27": "F100 2.15, F96 2.20, F93 2.21, F103 2.22, F107 2.28, F125 2.28, F102 2.41", "Y11": "F60 2.14, F124 2.20, F70 2.23, F121 2.24, F64 2.25, F66 2.28, F57 2.48", "F56": "Y8 2.17, Y34 2.24"}, "gap_eV": {"r²SCAN+rVV10": 7.24, "HSE06-D3(BJ)": 8.47}, "dipole_e_Å": 0.33, "positions_Å": "Y11 9.01 8.77 13.99; Y27 9.16 2.35 14.03; F56 13.67 7.05 15.16; F60 10.40 7.58 12.88; F93 11.24 2.96 14.44; F99 11.41 5.34 11.85; F100 9.31 4.11 12.81; F124 8.19 6.81 14.54"}, {"state": "YF₃(TMEDA)", "formula": "YC₆H₁₆N₂F₃", "bonded_neighbours_Å": {"Y1": "F3 2.04, F4 2.04, F2 2.04, N10 2.53, N5 2.56"}, "bader_charges_e": {"Y1": 2.27, "F2": -0.8, "F3": -0.8, "F4": -0.8, "N5": -1.08, "N10": -1.09}, "homo_lumo_gap_eV": {"r²SCAN+rVV10": 6.25, "HSE06-D3(BJ)": 6.73}, "positions_Å": "Y1 7.12 8.08 9.91; F2 6.04 7.70 8.22; F3 8.20 6.48 10.57; F4 6.03 9.10 11.29; N5 8.77 8.86 8.12; C6 9.22 7.52 7.68; C7 8.13 9.54 6.98; C8 9.89 9.65 8.64; C9 10.17 9.32 10.10; N10 8.96 9.49 10.92; C11 8.55 10.90 11.03; C12 9.18 8.95 12.27; H13 9.94 7.61 6.85; H14 9.69 6.99 8.51; H15 8.36 6.95 7.35; H16 7.76 10.52 7.30; H17 7.29 8.94 6.64; H18 8.85 9.69 6.16; H19 9.64 10.70 8.54; H20 10.80 9.48 8.05; H21 10.99 9.95 10.47; H22 10.48 8.28 10.20; H23 7.67 10.95 11.66; H24 9.35 11.52 11.45; H25 8.29 11.30 10.05; H26 9.98 9.49 12.79; H27 8.26 9.04 12.84; H28 9.45 7.89 12.20"}, {"state": "YF₃", "formula": "YF₃", "bonded_neighbours_Å": {"Y1": "F2 1.99, F4 1.99, F3 1.99"}, "bader_charges_e": {"Y1": 2.32, "F4": -0.77}}]}, "run_times": ["r²SCAN+rVV10 relaxation in our DFT code, with the learned potential PET-MAD choosing the steps, 11 runs (140 to 168 atoms): 48 to 224 s each on 16 vCPUs (AMD EPYC).", "r²SCAN+rVV10 single point in our DFT code, with a search for lower electronic states, 11 runs (140 to 168 atoms): 97 to 334 s each on 16 vCPUs (AMD EPYC, Intel Xeon, Intel Xeon 6975P-C).", "search for low forms with the learned potential PET-MAD and D3(BJ), 5 runs (140 to 168 atoms): 2,028 to 5,103 s each on 16 vCPUs (AMD EPYC, Intel Xeon).", "search for low forms with the learned potential PET-MAD and D3(BJ) (144 atoms): 2,673 s on 32 vCPUs (AMD EPYC).", "rev-vdW-DF2 single point in our DFT code, with a search for lower electronic states, 4 runs (140 to 168 atoms): 47 to 136 s each on 16 vCPUs (AMD EPYC, AMD EPYC 9755).", "RPBE single point in our DFT code, with a search for lower electronic states, 4 runs (140 to 168 atoms): 35 to 109 s each on 16 vCPUs (AMD EPYC, Intel Xeon 6975P-C).", "HSE06-D3(BJ) single point in our DFT code, with a search for lower electronic states, 2 runs (140 to 144 atoms): 19 to 22 s each on one H200.", "ωB97M-V single point in our DFT code, with a search for lower electronic states, 2 runs (140 to 144 atoms): 54 s each on one H200.", "HSE06-D3(BJ) single point in our DFT code, with a search for lower electronic states, 2 runs (140 to 168 atoms): 21 to 31 s each on one H100.", "ωB97M-V single point in our DFT code, with a search for lower electronic states, 2 runs (140 to 168 atoms): 56 to 68 s each on one H100.", "search for a molecule's low forms with the learned potential OrbMol-v2, 3 runs (4 to 28 atoms): 13 to 103 s each on 8 vCPUs (AMD EPYC, Intel Xeon).", "r²SCAN+rVV10 relaxation of a molecule in our DFT code, with the learned potential OrbMol-v2 choosing the steps, 3 runs (4 to 28 atoms): 16 to 70 s each on 16 vCPUs (AMD EPYC, Intel Xeon).", "r²SCAN+rVV10 single point of a molecule in our DFT code, with a search for lower electronic states, 2 runs (4 to 24 atoms): 41 to 62 s each on 8 vCPUs (AMD EPYC).", "rev-vdW-DF2 single point of a molecule in our DFT code, with a search for lower electronic states, 2 runs (4 to 24 atoms): 20 to 32 s each on 8 vCPUs (AMD EPYC).", "RPBE single point of a molecule in our DFT code, with a search for lower electronic states, 2 runs (4 to 24 atoms): 12 to 18 s each on 8 vCPUs (AMD EPYC).", "HSE06-D3(BJ) single point of a molecule in our DFT code, with a search for lower electronic states (24 atoms): 14 s on one H200.", "ωB97M-V single point of a molecule in our DFT code, with a search for lower electronic states (24 atoms): 26 s on one H200.", "r²SCAN+rVV10 single point of a molecule in our DFT code, with a search for lower electronic states (28 atoms): 62 s on 16 vCPUs (AMD EPYC).", "rev-vdW-DF2 single point of a molecule in our DFT code, with a search for lower electronic states (28 atoms): 60 s on 16 vCPUs (Intel Xeon).", "RPBE single point of a molecule in our DFT code, with a search for lower electronic states (28 atoms): 33 s on 16 vCPUs (AMD EPYC).", "HSE06-D3(BJ) single point of a molecule in our DFT code, with a search for lower electronic states (28 atoms): 11 s on one H100.", "ωB97M-V single point of a molecule in our DFT code, with a search for lower electronic states (28 atoms): 20 s on one H100.", "HSE06-D3(BJ) single point of a molecule in our DFT code, with a search for lower electronic states (4 atoms): 25 s on 8 vCPUs (AMD EPYC).", "ωB97M-V single point of a molecule in our DFT code, with a search for lower electronic states (4 atoms): 103 s on 8 vCPUs (AMD EPYC).", "r²SCAN+rVV10 single point of the bulk crystal in our DFT code, with a search for lower electronic states (16 atoms): 11 s on 16 vCPUs (AMD EPYC).", "rev-vdW-DF2 single point of the bulk crystal in our DFT code, with a search for lower electronic states (16 atoms): 7 s on 16 vCPUs (AMD EPYC).", "RPBE single point of the bulk crystal in our DFT code, with a search for lower electronic states (16 atoms): 6 s on 16 vCPUs (AMD EPYC).", "HSE06-D3(BJ) single point of the bulk crystal in our DFT code, with a search for lower electronic states (16 atoms): 19 s on one H100.", "ωB97M-V single point of the bulk crystal in our DFT code, with a search for lower electronic states (16 atoms): 21 s on one H100."]}